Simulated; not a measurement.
{"material": "amorphous Zr₆₁Ti₃₉ oxide", "family": "optical oxide films and glasses", "design": {"base": "Zr", "second": "Ti", "second_percent": 39, "third": null, "third_percent": 0, "fourth": null, "fourth_percent": 0}, "nominal_atomic_percent": {"O": 66.67, "Ti": 13.0, "Zr": 20.33}, "method": "One cell of this glass, which learned potentials quenched from the melt and DFT then relaxed. One cell's values scatter about the glass's. Springs kept the hot anions from pairing. So fast a quench leaves more disorder than a real glass has, and the composition may really crystallise or unmix. VASP then calculated the cells in r²SCAN+rVV10 at one k-point, without spin. A cell counts as relaxed if no force is over 0.15 eV/Å. A learned potential proposes how the ions follow a strain or a field, and directions in which it slides are pinned. That can leave one cell's modulus a fifth too high. The moduli are Voigt's averages, an upper bound. Neighbours are counted within 1.32 times the cation's usual distance to its three nearest anions, and their means are over the cations. The mean bond length averages each kind of bond's median. The formation energy is from the elements' crystals and molecules, whose runs had their own cutoff and k-meshes, with no correction. The electrons' responses are plain r²SCAN's. The spectrum is of independent electrons on a finer mesh, with the empty bands raised by HSE06's shift. Tauc's line is fitted where α is 30,000 to 200,000 per cm, and no gap is given where it ends well below the cells' lowest transitions. The index is at 633 nm, from ε∞ in a finite field, with that spectrum's dispersion.", "check_against_measurements": {"summary": "Against measurements on dense films and bulk glasses of oxides and oxynitrides, this method's mean error, and its root-mean-square error in a change, were: density 1% low and 5% (45 cases); Young's modulus 18% low and 21% (29 cases); index 1% high and 3% (34 cases); dielectric constant κ 3% low and 37% (76 cases); Tauc gap 13% low and 23% (31 cases, and 1 with no value). Over amorphous materials of all sorts, they were 1% high and 2% for 50 bond lengths, and 1% high and 13% for 53 coordination numbers. No formation energy or thermal conductivity was compared.", "properties": {"density": {"bar": "met", "least_change_taken_as_resolved": "12%"}, "Young's modulus": {"bar": "missed, with an error in a change of 21% (23% among films), against a bar of 11% and 64% for predicting no change", "least_change_taken_as_resolved": "26%"}, "refractive index": {"bar": "missed, with an error in a change of 4.1% among films, against a bar of 3.5% and 19% for predicting no change", "least_change_taken_as_resolved": "7%"}, "dielectric constant κ": {"bar": "missed, with an error in a change of 37% (45% among films), against a bar of 15% and 90% for predicting no change", "least_change_taken_as_resolved": "57%"}, "Tauc gap": {"bar": "missed, with an error in a change of 23%, against a bar of 9% and 39% for predicting no change", "least_change_taken_as_resolved": "26%"}, "mean bond length": {"bar": "missed, with an error in a change of 2.7% among films, against a bar of 2% and 22% for predicting no change", "least_change_taken_as_resolved": "4%"}, "mean coordination number": {"bar": "missed, with an error in a change of 13% (15% among films), against a bar of 10% and 69% for predicting no change", "least_change_taken_as_resolved": "17%"}}}, "known_limit": "In the comparison with measurements, five of nine films with much La or Zr had a calculated κ of 1.6 to 1.8 times the measured one, though two of LaLuO₃ had a third too little. So a rise in κ that comes from adding either may not be real.", "atoms_in_the_cell": {"O": 66, "Ti": 13, "Zr": 20}, "density_g_per_cm3": 5.103, "youngs_modulus_gpa": 154.034, "mean_coordination": 6.394, "mean_bond_length_angstrom": 2.077, "formation_energy_ev_per_atom": -3.544, "static_dielectric_constant": 26.899, "refractive_index": 2.311, "tauc_gap_ev": 4.389, "bulk_modulus_gpa": 143.447, "shear_modulus_gpa": 58.301, "electronic_dielectric_constant": 5.105, "hse06_gap_between_levels_at_gamma_ev": 4.419, "failures": [], "structure_from_the_learned_potential": {"cubic_cell_side_angstrom": 10.467, "positions_angstrom": {"O": [[5.69, 4.328, 9.696], [8.898, 8.583, 3.799], [3.353, 3.358, 6.623], [9.974, 9.025, 0.45], [4.27, 6.776, 1.164], [7.406, 9.545, 1.442], [1.795, 8.164, 1.369], [9.774, 3.888, 0.285], [8.322, 9.979, 8.885], [1.131, 10.256, 3.13], [0.714, 10.065, 8.541], [1.009, 1.034, 6.018], [8.728, 2.961, 3.962], [2.452, 0.084, 0.14], [6.375, 0.573, 7.034], [3.286, 2.877, 3.997], [4.311, 4.06, 1.148], [1.19, 7.206, 3.701], [5.52, 4.073, 3.475], [9.05, 0.475, 5.066], [0.526, 2.682, 2.49], [0.425, 2.641, 8.631], [9.659, 6.562, 1.844], [9.083, 0.691, 2.446], [0.663, 4.786, 7.743], [2.588, 1.404, 8.115], [2.693, 5.944, 6.008], [5.025, 5.291, 7.036], [7.645, 1.981, 10.416], [3.027, 8.306, 6.023], [5.966, 9.331, 9.429], [4.122, 0.143, 3.649], [9.974, 1.233, 10.451], [6.745, 0.85, 4.311], [2.988, 5.206, 8.974], [3.945, 1.717, 1.716], [0.655, 8.904, 6.028], [6.757, 3.05, 7.726], [3.581, 8.214, 3.278], [6.604, 6.897, 2.222], [7.694, 6.966, 10.248], [4.907, 1.414, 9.368], [10.373, 6.284, 9.787], [8.32, 4.73, 8.959], [2.075, 5.302, 1.025], [8.013, 8.882, 6.506], [6.419, 8.835, 4.14], [8.927, 1.476, 7.34], [3.649, 9.257, 8.397], [8.172, 5.691, 4.234], [0.632, 3.431, 5.034], [8.778, 3.908, 6.399], [7.754, 4.499, 1.668], [1.928, 7.549, 8.455], [6.594, 2.102, 2.096], [5.573, 2.715, 5.552], [5.551, 8.224, 6.691], [1.957, 2.783, 0.168], [3.941, 0.319, 6.137], [10.215, 6.2, 5.778], [5.075, 6.801, 9.293], [4.584, 9.407, 0.974], [7.531, 6.238, 7.066], [9.784, 7.997, 8.081], [5.645, 6.265, 4.676], [3.023, 5.274, 3.381]], "Ti": [[6.734, 5.369, 3.081], [4.224, 10.182, 9.8], [4.167, 5.411, 10.325], [8.645, 10.281, 0.177], [1.304, 1.292, 9.748], [9.515, 4.454, 4.929], [6.665, 9.425, 7.733], [6.482, 4.855, 8.06], [8.785, 5.743, 0.521], [0.551, 8.173, 9.382], [1.35, 7.183, 5.473], [2.788, 6.774, 2.302], [7.808, 10.016, 3.385]], "Zr": [[7.296, 7.315, 5.275], [6.047, 7.893, 0.572], [1.136, 4.53, 9.776], [0.166, 1.361, 4.046], [8.783, 2.717, 8.944], [2.937, 9.946, 2.131], [1.434, 2.953, 6.84], [5.144, 1.945, 3.544], [5.544, 2.583, 0.475], [4.179, 4.643, 5.057], [4.633, 1.862, 7.258], [3.812, 6.98, 7.624], [4.573, 9.084, 4.866], [2.237, 10.001, 7.011], [8.852, 2.664, 1.749], [2.56, 3.466, 2.181], [10.404, 8.308, 2.414], [9.478, 6.005, 7.758], [9.621, 9.989, 7.0], [7.614, 2.015, 5.813]]}}, "structure_relaxed_by_dft": {"cubic_cell_side_angstrom": 10.446, "positions_angstrom": {"O": [[5.685, 4.325, 9.683], [8.879, 8.54, 3.802], [3.352, 3.357, 6.624], [9.947, 9.01, 0.446], [4.281, 6.752, 1.178], [7.394, 9.524, 1.442], [1.792, 8.149, 1.363], [9.749, 3.885, 0.276], [8.322, 9.959, 8.855], [1.113, 10.228, 3.114], [0.715, 10.055, 8.527], [0.993, 1.028, 6.006], [8.709, 2.936, 3.986], [2.454, 0.081, 0.13], [6.364, 0.565, 7.03], [3.258, 2.848, 4.004], [4.281, 4.054, 1.138], [1.185, 7.18, 3.68], [5.481, 4.047, 3.443], [9.019, 0.448, 5.046], [0.506, 2.69, 2.489], [0.424, 2.637, 8.613], [9.631, 6.533, 1.837], [9.052, 0.687, 2.453], [0.674, 4.79, 7.722], [2.586, 1.405, 8.101], [2.671, 5.927, 5.993], [5.017, 5.287, 7.013], [7.635, 1.953, 10.393], [3.021, 8.283, 6.003], [5.982, 9.337, 9.43], [4.114, 0.13, 3.63], [9.961, 1.232, 10.445], [6.713, 0.827, 4.333], [2.986, 5.217, 8.96], [3.943, 1.717, 1.711], [0.662, 8.882, 6.019], [6.746, 3.055, 7.709], [3.572, 8.189, 3.274], [6.641, 6.884, 2.205], [7.692, 6.97, 10.187], [4.902, 1.427, 9.357], [10.347, 6.276, 9.759], [8.292, 4.731, 8.95], [2.049, 5.31, 1.039], [7.995, 8.861, 6.48], [6.413, 8.799, 4.119], [8.915, 1.477, 7.321], [3.673, 9.228, 8.372], [8.152, 5.643, 4.208], [0.638, 3.439, 5.017], [8.788, 3.914, 6.417], [7.706, 4.469, 1.64], [1.92, 7.558, 8.433], [6.589, 2.079, 2.107], [5.569, 2.725, 5.54], [5.54, 8.205, 6.675], [1.947, 2.782, 0.175], [3.934, 0.327, 6.116], [10.16, 6.215, 5.755], [5.082, 6.796, 9.268], [4.575, 9.383, 0.967], [7.509, 6.223, 7.033], [9.758, 7.989, 8.056], [5.65, 6.239, 4.644], [3.012, 5.255, 3.381]], "Ti": [[6.694, 5.351, 3.074], [4.225, 10.168, 9.777], [4.175, 5.404, 10.308], [8.605, 10.272, 0.17], [1.298, 1.297, 9.733], [9.504, 4.447, 4.928], [6.648, 9.388, 7.712], [6.466, 4.867, 8.042], [8.738, 5.725, 0.514], [0.535, 8.171, 9.365], [1.349, 7.167, 5.459], [2.777, 6.746, 2.298], [7.794, 9.996, 3.409]], "Zr": [[7.321, 7.299, 5.239], [6.044, 7.881, 0.573], [1.134, 4.537, 9.763], [0.164, 1.35, 4.039], [8.764, 2.716, 8.922], [2.928, 9.92, 2.12], [1.433, 2.957, 6.823], [5.128, 1.925, 3.552], [5.542, 2.587, 0.491], [4.185, 4.629, 5.05], [4.626, 1.861, 7.255], [3.796, 6.971, 7.62], [4.567, 9.062, 4.855], [2.237, 9.976, 7.003], [8.834, 2.657, 1.747], [2.542, 3.459, 2.189], [10.374, 8.28, 2.4], [9.456, 5.995, 7.74], [9.604, 9.969, 6.98], [7.605, 2.023, 5.804]]}}, "run_times": ["melt and quench on the learned potential PET-MAD-S 1.6, 6 runs (99 to 102 atoms): 6,773 to 9,189 s each on 4 vCPUs (AMD EPYC).", "r²SCAN+rVV10 relaxation in VASP, 6 runs (99 to 102 atoms): 371 to 1,358 s each on 16 vCPUs (AMD EPYC, Intel Xeon).", "r²SCAN response to a field in VASP, 4 runs (99 to 102 atoms): 1,044 to 1,435 s each on 16 vCPUs (Intel Xeon).", "r²SCAN+rVV10 force constants in VASP, 4 runs (99 to 102 atoms): 698 to 1,216 s each on 16 vCPUs (AMD EPYC, Intel Xeon).", "r²SCAN+rVV10 elastic constants in VASP, 6 runs (99 to 102 atoms): 829 to 1,401 s each on 16 vCPUs (AMD EPYC, Intel Xeon).", "HSE06 levels in VASP, 4 runs (99 to 102 atoms): 187 to 759 s each on 16 vCPUs (AMD EPYC, Intel Xeon).", "r²SCAN optical spectrum in VASP, 4 runs (99 to 102 atoms): 704 to 1,151 s each on 16 vCPUs (AMD EPYC, Intel Xeon)."]}